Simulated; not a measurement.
{"step": "CCHCHCCCHO* → CCHCHCCCO* + H*", "face": "Ir(211)", "about": "Part of a network of reactions for the thermal atomic layer deposition of Ir on itself. The slab was cut from the crystal at rev-vdW-DF2's lattice (a = 3.859 Å), and is 8.5 Å thick, with its lowest 50% of atoms held. It has (111) terraces three atoms wide, between (100) steps. In rev-vdW-DF2's tests of this slab with Cl, CO and an adatom, a finer k-mesh than the energies' moved an energy of adsorption by up to 0.008 eV (0.4%), a wider cell (where the site was the same) by 0.009 eV (0.5%), and more held layers by 0.02 eV (1.2%), where the percentages are of those energies' mean size.", "method": "Plane-wave PAW DFT in our DFT code. rev-vdW-DF2 made the structures and vibrations, from starts that learned potentials proposed, and r²SCAN+rVV10, optB88-vdW and RPBE are single points on those structures. optB88-vdW is close kin to rev-vdW-DF2, so their agreement shows little, and RPBE has no dispersion, so it binds large fragments too weakly. A star marks what is adsorbed. Each fragment is alone in its cell on a clean face, where a film that grows is crowded and rough. Energies are electronic, with no zero-point energy unless they say so. The slab is Ir72, with its lowest 36 atoms held, in a cell of 1.09 nm² by 25 Å, with a dipole correction. Its k-mesh is 2×2 shifted for structures and 3×3 shifted for energies, which are extrapolated from a Gaussian smearing of 0.2 eV. Each energy had a search for lower electronic states. rev-vdW-DF2's also tested for a magnet, and the other methods have spin only where it found one. Wavenumbers are with the slab held still, so by the reduced mass the stretch of a bond to one of its atoms is too low, by up to about half where that atom is much the lighter. Reactants and products are each at their lowest found, and apart, from runs that aren't among those timed here. Atoms count as bonded within 1.22 times the sum of their covalent radii plus 0.1 Å, and hollows of different stacking aren't told apart.", "search": "The learned potential PET-MAD began 18 scans and 40 guesses with the bonds half made, and refined the lowest, which it also tried at 24 other places. Another learned potential climbed from 32 copies of the lowest tops. DFT tried 4 of the lowest paths, and a lower one may exist. Moves between sites and conformers are taken to be faster than the step. One calculator jumped between all these structures, which is the likely cause of any warning on its trajectory's energy.", "known_errors": ["Against 15 barriers of small molecules on Ru, Rh, Ir and NiAl, derived from measurements (three are those of functionals that match molecular beams, one of them RPBE), the mean absolute error was 0.41 eV (46% of the mean size) in rev-vdW-DF2, 0.50 (55%) in r²SCAN+rVV10, 0.35 (39%) in optB88-vdW and 0.16 (18%) in RPBE. On average rev-vdW-DF2 put the 7 from the gas 0.56 eV (77%) too low, the 5 splittings on the surface 0.29 eV (31%) too low and the 3 recombinations 0.28 eV (22%) too high. In rev-vdW-DF2, 29 differences between them of over 0.2 eV (0.87 on average) were 58% off, and 86% had the right sign. So rev-vdW-DF2 missed our pass mark (0.2 eV and 25%, with differences under 50% off and 85% right in sign). RPBE met it. Trends between faces are barely tested. No measured case had a halogen, a precursor or a large ligand, or was on Mo or a silicide.", "A random 162 steps were searched again on PET-MAD alone, about three times as hard and from another seed. In rev-vdW-DF2 its top was over 0.1 eV lower (about 14% of a typical barrier) in 24, and that much higher in 11. Only 10 of the lower ones were converged saddles that lead to the products, and those were at most 0.5 eV lower.", "As a test of the program alone, VASP made r²SCAN+rVV10 single points on the same structures for 1099 steps of smaller fragments without spin. Its barriers differed from our DFT code's by a mean 0.004 eV (0.6% of their mean size), and by at most 0.03."], "outcome": "The top is a saddle that was converged on DFT's forces, with a negative curvature along its mode. DFT relaxations from its two sides gave the structures before and after it. Those could stop at 0.05 eV/Å, so either may be a shelf and no true minimum.", "top_above_the_reactants_eV": {"rev-vdW-DF2": 0.78, "r²SCAN+rVV10": 0.85, "optB88-vdW": 0.81, "RPBE": 0.66, "range": "0.19 eV, 25% of their mean size (0.07 eV without RPBE)"}, "reaction_energy_eV": {"rev-vdW-DF2": -0.14, "r²SCAN+rVV10": -0.23, "optB88-vdW": -0.07, "RPBE": -0.32, "range": "0.25 eV, 132% of their mean size (0.16 eV without RPBE)", "signs": "agree"}, "rates": {"about": "By transition-state theory, at kT/h over the highest in free energy of the top and the two sides, with no tunnelling, diffusion or count of equivalent paths. Where two fragments meet, a constant is per site, and is to be multiplied by both coverages. The adsorbate's atoms vibrate harmonically on a rigid slab, with imaginary modes and those under 50 cm⁻¹ raised to that, which understates the entropy of what is loosely bound.", "°C": [200, 300, 400], "forward": {"rev-vdW-DF2_zero_point_change_to_the_top_eV": -0.17, "rev-vdW-DF2_prefactor_over_the_top_at_300_°C_per_s": "3.8e+13", "log10_rate_constant_per_s": {"rev-vdW-DF2": [7.0, 8.2, 9.1], "r²SCAN+rVV10": [6.3, 7.6, 8.6], "optB88-vdW": [6.6, 7.9, 8.9], "RPBE": [8.2, 9.3, 10.0], "range": [1.9, 1.7, 1.4], "range_without_RPBE": [0.7, 0.6, 0.5]}}, "backward": {"rev-vdW-DF2_zero_point_change_to_the_top_eV": -0.04, "rev-vdW-DF2_prefactor_over_the_top_at_300_°C_per_s": "1.6e+13", "log10_rate_constant_per_s": {"rev-vdW-DF2": [3.7, 5.4, 6.6], "r²SCAN+rVV10": [2.1, 4.1, 5.5], "optB88-vdW": [4.2, 5.8, 7.0], "RPBE": [3.1, 4.9, 6.2], "range": [2.1, 1.7, 1.5], "range_without_RPBE": [2.1, 1.7, 1.5]}}}, "in_rev-vdW-DF2": {"apart": {"CCHCHCCCHO*": "C to 3 Ir; C to 1 Ir (×2); C to 2 Ir (×2); O to 1 Ir", "CCHCHCCCO*": "C to 3 Ir; C to 1 Ir (×3); C to 2 Ir (×2)", "H*": "H to 2 Ir"}, "along_the_path": {"before": {"eV_against_the_top_on_the_structures_mesh": -0.6, "parting_C8–H9_Å": 1.12, "bonded": "C to 3 Ir; C to 1 Ir (×2); C to 2 Ir (×2)"}, "top": {"eV_against_the_top_on_the_structures_mesh": 0.0, "parting_C8–H9_Å": 1.67, "bonded": "C to 3 Ir; C to 1 Ir (×2); C to 2 Ir (×2); H to 1 Ir"}, "after": {"eV_against_the_top_on_the_structures_mesh": -0.4, "parting_C8–H9_Å": 2.64, "bonded": "C to 3 Ir; C to 1 Ir (×2); C to 2 Ir (×2); H to 1 Ir"}}, "at_the_top": {"bonds_to_the_slab_Å": {"C1–Ir(s)": [1.99, 2.01, 2.09], "C2–Ir(s)": [2.39], "C4–Ir(s)": [2.19], "C6–Ir(s)": [2.06, 2.14], "C7–Ir(s)": [2.09, 2.12], "H9–Ir(s)": [1.69]}, "own_bonds_Å": {"C1–C2": 1.46, "C2–C4": 1.47, "C4–C6": 1.44, "C6–C7": 1.47, "C7–C8": 1.42, "C8–O10": 1.17}, "bader_charge_e": -0.73, "bader_charges_e": {"C1": -0.34, "C2": -0.06, "C4": -0.07, "C6": -0.18, "C7": -0.14, "C8": 1.01, "O10": -1.02}, "work_function_eV": {"clean": 5.53, "with_it": 5.06}, "d_band_centre_of_the_bonded_atoms_when_clean_eV": -2.12, "largest_move_of_a_slab_atom_Å": 0.18, "wavenumbers_cm-1": "640i 56 146 226 285 304 339 368 417 435 447 512 546 550 582 672 740 788 846 891 975 1046 1091 1191 1259 1343 1582 1905 3028 3062", "structure_Å": "C1 0.00 0.00 0.13; C2 -0.56 -0.69 1.29; H3 0.11 -1.03 2.09; C4 -1.87 -0.12 1.63; H5 -2.28 -0.20 2.65; C6 -2.39 0.80 0.65; C7 -3.43 1.84 0.64; C8 -3.48 2.83 1.66; H9 -3.62 4.29 0.87; O10 -3.49 3.07 2.81; Ir(s) -1.45 0.75 -1.17; Ir(s) 0.68 -1.06 -1.41; Ir(s) 1.06 1.56 -0.57; Ir(s) -0.80 -2.73 0.07; Ir(s) -3.02 -1.16 0.09; Ir(s) -3.55 2.46 -1.35; Ir(s) -5.08 0.66 0.02; Ir(s) -3.23 5.03 -0.60"}}, "run_times": ["a search for a fragment's poses with the learned potential PET-MAD (82 atoms): 753 s on 16 vCPUs (AMD EPYC).", "a search for a step's saddles with the learned potential PET-MAD (82 atoms): 1,609 s on 16 vCPUs (Intel Xeon).", "rev-vdW-DF2 search for a saddle and its ends in our DFT code, with the learned potential PET-MAD choosing the steps, 2 runs (82 atoms): 725 to 1,725 s each on 16 vCPUs (AMD EPYC, Intel Xeon).", "rev-vdW-DF2 relaxation of a slab in our DFT code (72 atoms): 37 s on 16 vCPUs (AMD EPYC).", "rev-vdW-DF2 single point on a slab in our DFT code, with a search for lower electronic states, 3 runs (72 to 82 atoms): 23 to 917 s each on 16 vCPUs (AMD EPYC, Intel Xeon).", "r²SCAN+rVV10 single point on a slab in our DFT code, with a search for lower electronic states, 2 runs (72 to 82 atoms): 120 to 371 s each on 16 vCPUs (AMD EPYC, Intel Xeon).", "optB88-vdW single point on a slab in our DFT code, with a search for lower electronic states, 2 runs (72 to 82 atoms): 48 to 60 s each on 16 vCPUs (AMD EPYC).", "RPBE single point on a slab in our DFT code, with a search for lower electronic states, 2 runs (72 to 82 atoms): 37 to 101 s each on 16 vCPUs (AMD EPYC).", "searches for saddles and their ends with a learned potential, and not DFT (82 atoms): 19 s on one shared H100.", "rev-vdW-DF2 force constants of an adsorbate by finite differences in our DFT code, 2 runs (82 atoms): 505 to 600 s each on 16 vCPUs (AMD EPYC)."]}